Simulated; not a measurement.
{"formula": "InSb2Se4Br", "space_group": "C2/m", "property": "an insulator's gap by self-consistent GW, with excitons in the screening", "method": {"name": "QSGW with the vertex, starting from the crystal as relaxed in r²SCAN+rVV10", "program": "Our DFT code; VASP 6.6.1", "in_general": "Quasiparticle self-consistent GW, with a vertex that adds the attraction between electrons and holes to its screening, and so removes most of plain QSGW's excess. A like method missed measured gaps by 0.3 eV on average over 101 crystals (Großmann and colleagues, 2025). Spin–orbit coupling and phonons, which both narrow gaps, are left out. Our DFT code calculates the first step and VASP the further cycles. Our own scripts extrapolate the first step in plane waves and k-points, add the cycles' change, corrected for their coarse mesh, and interpolate onto denser bands."}, "values": {"band_gap_by_QSGW_with_the_vertex_in_eV": null, "least_direct_gap_by_QSGW_with_the_vertex_in_eV": null}, "structure": {"cell": {"a": 20.929, "b": 4.005, "c": 12.056, "beta": 118.65}, "sites": [["In", "4i", 0.1636, 0, 0.4394], ["Sb", "4i", 0.2038, 0, 0.0933], ["Sb", "4i", 0.4523, 0, 0.2222], ["Se", "4i", 0.0381, 0, 0.2162], ["Se", "4i", 0.1798, 0, 0.8594], ["Se", "4i", 0.2877, 0, 0.6556], ["Se", "4i", 0.4015, 0, 0.9768], ["Br", "4i", 0.395, 0, 0.4669]], "relaxed_in": "r²SCAN+rVV10", "starting_structure": "a measured one from the Crystallography Open Database"}, "notes_on_the_results": {"notes": ["QSGW with the vertex: no result. With the vertex the cycles or their screening don't settle, or the gap closes, on 3 k-points. It counts as no value, but in a run on 3 k-points, with no correction, the gap in successive cycles was 2.07, 1.60, 0.21, 0.25, −0.30, 0.08 eV. In the last three the vertex multiplied ε∞ by 1.32, 1.37, 1.71, whereas a sound run has a steady factor of between 1 and 1.5. So coarse a mesh may be the cause.", "Plain QSGW, by VASP on top of our DFT code's G₀W₀ and without spin–orbit coupling or phonons, does give a gap. Between the two edge states HSE06 gives a gap of 1.60 eV, one step of GW from it gives 1.84 and QSGW gives 1.92. The last figure's numerical error is about ±0.17 eV. Spin–orbit coupling on In and Sb can narrow the gap by tenths of an eV or more where their p or d states form a band edge, above all a degenerate one."]}, "run_times": {"this_calculation": ["Our DFT code, G₀W₀@HSE06 quasiparticle energies with their ground state (16 atoms, 3 k-points, 1,121 bands, 100 eV screening cutoff): 91 s on 4 vCPUs (Intel Xeon).", "Our DFT code, G₀W₀@HSE06 quasiparticle energies with their ground state (16 atoms, 15 k-points, 1,121 bands, 100 eV screening cutoff): 92 s on 60 vCPUs (AMD EPYC).", "Our DFT code, G₀W₀@r²SCAN quasiparticle energies with their ground state, 2 runs (16 atoms, 3 k-points): 18 s (1,121 bands, 100 eV screening cutoff) and 71 s (1,227 bands, 105 eV screening cutoff) on 4 vCPUs.", "Our DFT code, G₀W₀@r²SCAN quasiparticle energies with their ground state (16 atoms, 3 k-points, 2,278 bands, 165 eV screening cutoff): 56 s on 16 vCPUs (Intel Xeon).", "Our DFT code, G₀W₀@r²SCAN quasiparticle energies with their ground state (16 atoms, 3 k-points, 4,365 bands, 260 eV screening cutoff): 1.7 min on 60 vCPUs (AMD EPYC).", "Our DFT code, r²SCAN+rVV10 single point with band energies (16 atoms, 24 k-points, bands at 3 k-points): 15 s on 4 vCPUs (Intel Xeon)."]}}